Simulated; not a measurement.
{"formula": "TaMn2FeC", "space_group": "P4/mmm", "property": "relaxed structure and formation energy", "method": {"name": "r²SCAN", "program": "dft", "known_error": "On magnetic metals in our tests, it missed measured formation enthalpies by 0.08 eV per atom and volumes by 2% on average. Its competing phases and elements may have used any of our builds. Put on one zero, their energies agreed within 0.13 meV per atom in nine of ten, but about one magnetic run in fifty ended in another state."}, "notes": ["A learned potential took the relaxation's first steps, and DFT finished it. No distortion of lower symmetry was looked for, except any that an order of spins or orbitals brings, so the crystal may be unstable against one.", "The values with spin–orbit coupling rest on a further run, with no atom moved and the spins started along c. All the others leave it out.", "The hull is built from a list of measured and predicted phases of these elements, in the same method. Most of those were relaxed by a learned potential and then loosely by DFT, which in a few left the potential's cell as it was.", "In our tests the cohesive energies of 22 transition metals missed by 0.4 eV per atom on average, and a compound carries its elements' errors in proportion.", "The states at the Fermi level are averaged over about 0.1 eV.", "Our list of phases has no other structure of this formula, so none was compared.", "r²SCAN puts the magnetic metals Cr, Fe and Co too low in energy beside many of their compounds, so one that has been made can seem unstable, most of all where that element is among its competing phases. In our tests, the formation energies of CoSb, Co₂P, Zr₂Co, HfCo₂, FeGe, FeSi and Cr₃Si lay about 0.1 to 0.2 eV per atom above measured ones, but those of Pt's alloys with Cr or Fe (CrPt₃, FePt, FePt₃ and Fe₃Pt) lay about as far below.", "r²SCAN can give a metal moments that are too large, or that the real one lacks, and can choose the wrong order."], "structure": {"cell": {"a": 3.819, "c": 3.842}, "sites": [["Ta", "1a", 0, 0, 0], ["Mn", "2e", 0, 0.5, 0.5], ["Fe", "1c", 0.5, 0.5, 0], ["C", "1d", 0.5, 0.5, 0.5]], "relaxed_in": "r²SCAN", "before_relaxation": {"source": "a calculated one from the Alexandria database", "space_group": "P4/mmm", "cell": {"a": 3.828, "c": 3.768}, "sites": [["Ta", "1a", 0, 0, 0], ["Mn", "2e", 0, 0.5, 0.5], ["Fe", "1c", 0.5, 0.5, 0], ["C", "1d", 0.5, 0.5, 0.5]]}}, "values": {"formation_energy_eV_per_atom": 0.011, "energy_above_hull_meV_per_atom": 287, "cohesive_energy_eV_per_atom": 5.33, "band_gap_eV": 0.0, "states_at_fermi_level_per_eV_per_atom": 0.33, "unenhanced_sommerfeld_coefficient_mJ_per_K2_per_mol_of_atoms": 0.79, "density_g_per_cm3": 10.63, "volume_Å3_per_atom": 11.21, "magnetic_order": "ferrimagnetic", "kind_of_order_is_decided_in_this_method": true, "net_moment_μB_per_formula_unit": 0.31, "formation_energy_with_spin_orbit_eV_per_atom": 0.01, "band_gap_with_spin_orbit_eV": 0.0, "states_at_fermi_level_with_spin_orbit_per_eV_per_atom": 0.34, "dimensions_of_bonding": 3, "is_polar": false, "nearest_neighbours_Å": {"Mn–C": 1.91, "Fe–C": 1.92, "Ta–Fe": 2.7}, "neighbours": {"Ta": "4 Fe at 2.70 Å and 8 Mn at 2.71 Å [cuboctahedron]", "Mn": "2 C at 1.91 Å (180° apart), 4 Mn at 2.70 Å, 4 Ta at 2.71 Å and 4 Fe at 2.71 Å", "Fe": "2 C at 1.92 Å (180° apart), 4 Ta at 2.70 Å and 8 Mn at 2.71 Å", "C": "4 Mn at 1.91 Å and 2 Fe at 1.92 Å [CMn₄Fe₂ octahedron]"}, "shortest_distances_of_other_pairs_Å": {"Ta–Ta": 3.82, "Fe–Fe": 3.82}, "lowest_mixture_of_other_formulas": [{"formula": "Ta6C5", "space_group": "P3_112", "share_of_atoms": 0.367, "formation_energy_eV_per_atom": -0.718, "structure_is_by_analogy": true}, {"formula": "Mn", "share_of_atoms": 0.267}, {"formula": "Fe", "share_of_atoms": 0.2}, {"formula": "Mn4C", "space_group": "Pm-3m", "share_of_atoms": 0.167, "formation_energy_eV_per_atom": -0.076, "structure_is_from": "our own calculations"}], "energy_above_that_mixture_meV_per_atom": 287}, "notes_on_the_results": {"notes": ["The formation energy is relative to bcc Ta, antiferromagnetic δ-Mn (lower in r²SCAN than its usual form), ferromagnetic bcc Fe and graphite."]}, "run_times": {"relaxation_and_ground_state": ["The learned potential PET-OMat, first guess at the structure, which DFT may not use (5 atoms): 9 s on 4 vCPUs (AMD EPYC).", "r²SCAN single point, 3 runs (5 atoms, spin-polarised): from 12 s (150 k-points) to 31 s (768 k-points, light settings) on 4 vCPUs (Intel Xeon), summing to 72 s.", "r²SCAN relaxation, 3 runs (5 atoms, spin-polarised): from 23 s (686 k-points, 6 steps) to 30 s (640 k-points, 7 steps) on 4 vCPUs (Intel Xeon), summing to 80 s.", "r²SCAN relaxation, 2 runs (10 atoms, 384 k-points, spin-polarised): 22 s (9 steps) and 37 s (11 steps) on 16 vCPUs (AMD EPYC).", "r²SCAN single point, 21 runs: from 8 s (5 atoms, 700 k-points, light settings) to 30 s (10 atoms, 384 k-points, spin-polarised, light settings) on 4 vCPUs (Intel Xeon), summing to 6.5 min.", "r²SCAN single point (10 atoms, 400 k-points, spin-polarised, light settings): 15 s on 16 vCPUs (AMD EPYC).", "r²SCAN single point with band energies (5 atoms, 1,458 k-points, bands at 322 k-points, spin-polarised): 9 s on 16 vCPUs (AMD EPYC).", "r²SCAN single point with density of states (5 atoms, 384 k-points, 3,072-point k-mesh for the density of states, spin-polarised): 32 s on 4 vCPUs (Intel Xeon).", "r²SCAN+SOC single point with density of states (5 atoms, 384 k-points, 3,072-point k-mesh for the density of states): 15 s on 16 vCPUs (AMD EPYC).", "Together these used 65 vCPU-minutes."]}}